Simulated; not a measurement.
{"material": "amorphous SiO₂/largely crystalline HfO₂ with an oxide layer of 75% Ti and 25% Te", "family": "dipole layers between amorphous silica and largely crystalline hafnia", "design": {"dopant": "Ti", "codopant": "Te", "share": 25}, "added_cations_1e14_per_cm2": {"Te": 1.81, "Ti": 5.44}, "method": "Learned potentials made this structure. NEP89 quenched the two films, and PET-MAD relaxed them, and then, with every mass set to 25 u, melted the middle of the stack at 5000 K, held it at 3200 K for 4.5 ps, cooled it to 1400 K in 9 ps and then to 100 K, and relaxed it. r²SCAN at 500 eV (PAW, Γ point, dipole correction) then relaxed it for up to 12 steps, towards 0.12 eV/Å. Atoms tagged 0 stayed where the potentials put them, and those tagged 2 moved as one body. The undoped stacks' and crystalline oxides' values were calculated beforehand in the DFT code, with the same PAW files. A threshold shift is the vacuum step of a blank, which is the same stack with a layer of HfO₂, less this stack's.", "check_against_measurements": "This method missed its check: for six elements, differences between mean shifts were 0.32 V off, where 0.25 was allowed and predicting no change gives 0.44. That supports a large change's direction, and not its size. The other quantities are unchecked. No measured shift was compared for Te. Measured with Ti alone, in other stacks: about +0.25 V for 1 nm of its oxide (Maeng et al., Applied Physics Letters 96, 082905, 2010).", "limits": "There is no silicon channel, gate metal or fixed charge, and the layer was put at the interface by hand. The potentials have no explicit long-range electrostatics. PET-MAD's energies favour large dipoles more than r²SCAN's do, so it probably exaggerates differences between layers. The slab's free faces can set its gap. The melt's height is fixed by an assumed volume for each oxide, which the added thickness mostly repeats.", "note": "This is one small glass. Its step scatters from glass to glass by 0.6 to 1.2 V, depending on the layer, so only the mean of many is a prediction. A state's shares are as the DFT code divides it among the atoms, and another division would give other shares.", "zero_of_the_shifts": "The blank only adds HfO₂ to HfO₂, which should shift nothing, yet its vacuum step lies 0.26 ± 0.05 V from that of the stack with no layer, for an unknown cause. So the zero of these shifts is unsure by about that much, and those from the blank were mostly more negative than the measured ones.", "threshold_shift_of_all_cells_V": {"mean": -0.373, "standard_error": 0.063, "cells": 126, "mean_from_the_stack_with_no_layer": -0.104}, "r2SCAN": {"vacuum_step_hafnia_less_silica_eV": -1.817, "slab_gap_eV": 3.171, "highest_filled_state_shares": {"Si": 0.01, "O": 0.73, "Hf": 0.02, "Ti": 0.02, "Te": 0.21}, "lowest_empty_state_shares": {"Si": 0.0, "O": 0.19, "Hf": 0.02, "Ti": 0.78, "Te": 0.01}, "threshold_shift_V": 0.124, "largest_force_left_eV_per_angstrom": 0.09, "dopants": {"Te": {"effective_coordination_number": 3.27, "oxygen_bond_angstrom": 1.913, "share_of_its_oxygens_on_Si": 0.29, "share_of_its_oxygens_on_Hf": 0.29}, "Ti": {"effective_coordination_number": 4.44, "oxygen_bond_angstrom": 1.883, "share_of_its_oxygens_on_Si": 0.24, "share_of_its_oxygens_on_Hf": 0.56}}, "Si_O_Si_bridges": 43, "oxygens_on_one_Si": 10, "O_O_bonds": 0}, "structure_from_the_learned_potentials": {"cell_angstrom": [10.5, 10.5, 29.0], "elements": "Si O O O O O Si O O O O O Si Si O Si O O O Si O O O Si O Si Si Si O O Si Si O Si Si Si O O O Si Si O Si O O Si O O O O O Si O Si O O O O Si O Si O Si O O O O O O O O O O O O O O O Hf Hf O O O O O Hf Hf Hf Hf O O O O O O O Hf O Hf Hf O Hf O Hf Hf O O O O O Hf O O O O O O Hf O O O Hf O O Hf Hf O Hf O O Hf O Hf Hf O Hf O O O O O O Hf Hf Ti O O Te O O O Ti O O O O Te Ti O O O Ti O O Ti Ti O O", "tags": "110111110011111110000100100001110110001000001000001010101010001011100111111222121221212111212211212222212221112112122112121111122212212211122211111111111111111111111111", "positions_angstrom": [[10.284, 2.614, 11.645], [10.449, 5.915, 11.698], [5.498, 1.942, 7.724], [4.58, 9.704, 11.25], [6.089, 3.455, 13.92], [3.614, 7.987, 9.653], [2.532, 6.852, 9.351], [5.171, 2.412, 15.995], [8.62, 5.064, 6.625], [3.021, 6.167, 7.931], [2.144, 2.616, 14.23], [6.014, 4.571, 11.326], [4.99, 8.422, 10.358], [5.276, 4.352, 12.781], [1.483, 7.937, 12.116], [2.016, 6.192, 15.003], [5.7, 7.105, 10.967], [2.45, 4.68, 5.722], [6.457, 4.384, 7.953], [3.416, 8.642, 6.186], [3.221, 0.674, 7.364], [7.698, 5.868, 9.39], [1.993, 8.897, 6.981], [6.089, 3.212, 6.902], [8.138, 8.598, 16.252], [8.752, 9.887, 7.247], [2.376, 6.126, 6.416], [6.188, 8.374, 7.736], [5.011, 3.895, 5.899], [4.072, 1.431, 9.823], [1.462, 6.308, 11.998], [4.243, 0.802, 11.348], [9.232, 0.253, 5.947], [6.809, 5.914, 10.792], [9.153, 5.32, 12.454], [0.744, 7.982, 7.508], [3.233, 3.182, 7.717], [9.786, 8.64, 7.419], [1.079, 7.544, 9.037], [7.53, 5.58, 7.74], [8.826, 3.444, 6.526], [0.48, 1.343, 7.564], [0.002, 1.269, 6.005], [3.533, 9.895, 5.155], [2.379, 5.94, 10.693], [3.462, 3.5, 6.118], [7.404, 2.807, 6.054], [4.726, 8.61, 7.119], [8.807, 0.345, 8.566], [3.287, 2.171, 5.211], [10.162, 1.467, 12.783], [3.953, 1.818, 8.266], [2.817, 1.24, 12.026], [2.821, 0.724, 5.758], [3.817, 3.675, 12.498], [9.991, 2.781, 5.598], [5.343, 1.37, 12.388], [9.069, 2.975, 8.068], [4.902, 6.499, 14.912], [6.768, 6.92, 7.318], [9.789, 1.638, 8.625], [0.836, 6.633, 6.578], [2.511, 2.728, 12.642], [7.237, 9.408, 7.073], [1.254, 3.32, 11.8], [10.194, 1.947, 10.156], [5.309, 5.306, 15.934], [3.229, 7.18, 5.504], [1.272, 0.677, 5.244], [9.103, 5.544, 14.037], [5.044, 5.832, 13.434], [6.103, 8.85, 9.262], [1.07, 1.706, 19.634], [3.896, 3.647, 18.277], [9.086, 1.944, 20.182], [10.204, 5.372, 23.796], [2.146, 5.377, 23.835], [7.714, 3.629, 22.027], [2.721, 1.992, 18.517], [0.998, 0.122, 23.416], [6.211, 9.852, 17.552], [10.241, 3.621, 21.838], [2.148, 8.871, 23.835], [9.117, 3.727, 18.307], [4.948, 5.383, 23.777], [10.238, 0.141, 19.772], [3.579, 8.876, 22.3], [10.496, 3.658, 19.707], [2.625, 5.365, 18.467], [3.852, 8.809, 20.137], [4.95, 1.883, 23.778], [2.131, 1.664, 16.606], [10.24, 7.123, 21.839], [4.989, 7.128, 21.818], [8.853, 0.179, 18.28], [3.92, 1.896, 20.22], [8.832, 5.379, 22.323], [6.445, 5.306, 19.941], [8.831, 1.879, 22.322], [0.999, 7.124, 23.417], [7.717, 7.131, 22.027], [6.239, 0.131, 23.41], [4.948, 8.881, 23.774], [2.688, 8.695, 18.296], [1.0, 3.623, 23.417], [2.46, 0.123, 22.017], [4.988, 3.626, 21.822], [3.614, 0.142, 18.356], [2.162, 9.409, 16.501], [3.882, 5.374, 20.152], [6.241, 3.63, 23.41], [10.291, 3.407, 15.33], [6.41, 8.917, 19.919], [7.388, 5.381, 23.84], [1.07, 9.151, 19.458], [2.463, 3.626, 22.02], [10.204, 8.88, 23.794], [7.872, 8.744, 18.423], [6.614, 3.819, 17.977], [2.15, 1.873, 23.835], [8.081, 5.483, 16.528], [6.241, 7.131, 23.407], [9.153, 5.462, 20.104], [3.967, 7.054, 18.179], [5.315, 7.061, 19.714], [9.213, 6.885, 15.492], [3.868, 0.43, 14.723], [3.58, 1.876, 22.303], [7.391, 1.882, 23.845], [7.713, 0.133, 22.028], [5.322, 3.636, 19.694], [7.388, 8.882, 23.841], [3.579, 5.378, 22.302], [5.156, 0.02, 19.668], [2.46, 7.126, 22.016], [8.831, 8.882, 22.321], [0.667, 6.856, 15.551], [5.776, 7.85, 15.076], [7.882, 2.354, 16.249], [4.987, 0.129, 21.822], [10.208, 1.873, 23.791], [10.239, 0.12, 21.836], [0.028, 7.092, 19.675], [7.959, 2.092, 18.25], [5.313, 1.419, 14.285], [6.337, 1.728, 19.442], [1.466, 7.025, 18.202], [9.223, 1.888, 14.676], [3.376, 7.047, 15.129], [6.756, 7.028, 18.251], [9.144, 3.744, 11.976], [6.291, 3.737, 15.995], [6.651, 0.247, 14.692], [1.904, 5.698, 13.443], [1.197, 5.321, 19.966], [9.521, 8.295, 13.866], [0.128, 9.206, 12.684], [7.884, 5.464, 18.354], [1.365, 3.67, 18.033], [9.262, 7.132, 18.118], [1.461, 9.849, 13.806], [6.522, 9.323, 15.82], [7.922, 6.192, 11.908], [9.121, 8.818, 20.165], [2.097, 0.189, 15.302], [1.487, 3.251, 15.862], [10.379, 0.712, 15.503], [2.306, 4.924, 16.025]]}, "structure_after_r2SCAN": {"cell_angstrom": [10.5, 10.5, 29.0], "elements": "Si O O O O O Si O O O O O Si Si O Si O O O Si O O O Si O Si Si Si O O Si Si O Si Si Si O O O Si Si O Si O O Si O O O O O Si O Si O O O O Si O Si O Si O O O O O O O O O O O O O O O Hf Hf O O O O O Hf Hf Hf Hf O O O O O O O Hf O Hf Hf O Hf O Hf Hf O O O O O Hf O O O O O O Hf O O O Hf O O Hf Hf O Hf O O Hf O Hf Hf O Hf O O O O O O Hf Hf Ti O O Te O O O Ti O O O O Te Ti O O O Ti O O Ti Ti O O", "tags": "110111110011111110000100100001110110001000001000001010101010001011100111111222121221212111212211212222212221112112122112121111122212212211122211111111111111111111111111", "positions_angstrom": [[10.494, 2.575, 11.58], [10.582, 5.841, 11.595], [5.498, 1.942, 7.724], [4.671, 9.609, 11.279], [6.33, 3.333, 13.766], [3.674, 7.927, 9.69], [2.566, 6.837, 9.334], [5.454, 2.272, 15.844], [8.62, 5.064, 6.625], [3.021, 6.167, 7.931], [2.391, 2.56, 14.109], [6.205, 4.455, 11.192], [5.066, 8.335, 10.372], [5.493, 4.223, 12.645], [1.695, 7.789, 12.006], [2.3, 6.094, 14.842], [5.822, 7.024, 10.941], [2.45, 4.68, 5.722], [6.457, 4.384, 7.953], [3.416, 8.642, 6.186], [3.221, 0.674, 7.364], [7.815, 5.853, 9.354], [1.993, 8.897, 6.981], [6.089, 3.212, 6.902], [8.454, 8.545, 16.044], [8.752, 9.887, 7.247], [2.376, 6.126, 6.416], [6.188, 8.374, 7.736], [5.011, 3.895, 5.899], [4.13, 1.349, 9.79], [1.613, 6.163, 11.896], [4.363, 0.709, 11.288], [9.232, 0.253, 5.947], [6.949, 5.852, 10.755], [9.322, 5.238, 12.398], [0.744, 7.982, 7.508], [3.233, 3.182, 7.717], [9.786, 8.64, 7.419], [1.118, 7.558, 9.042], [7.53, 5.58, 7.74], [8.826, 3.444, 6.526], [0.48, 1.343, 7.564], [0.002, 1.269, 6.005], [3.533, 9.895, 5.155], [2.476, 5.795, 10.573], [3.462, 3.5, 6.118], [7.404, 2.807, 6.054], [4.726, 8.61, 7.119], [8.807, 0.345, 8.566], [3.287, 2.171, 5.211], [10.498, 1.402, 12.692], [3.953, 1.818, 8.266], [2.954, 1.154, 11.978], [2.821, 0.724, 5.758], [4.027, 3.584, 12.356], [9.991, 2.781, 5.598], [5.516, 1.314, 12.242], [9.069, 2.975, 8.068], [5.187, 6.373, 14.77], [6.768, 6.92, 7.318], [9.789, 1.638, 8.625], [0.836, 6.633, 6.578], [2.707, 2.67, 12.524], [7.237, 9.408, 7.073], [1.463, 3.292, 11.676], [10.299, 1.92, 10.116], [5.602, 5.176, 15.785], [3.229, 7.18, 5.504], [1.272, 0.677, 5.244], [9.383, 5.454, 13.971], [5.29, 5.702, 13.299], [6.137, 8.82, 9.267], [1.499, 1.595, 19.402], [4.282, 3.532, 18.026], [9.526, 1.834, 19.934], [10.671, 5.261, 23.534], [2.614, 5.267, 23.574], [8.182, 3.519, 21.766], [3.129, 1.867, 18.266], [1.466, 0.012, 23.154], [6.552, 9.77, 17.378], [10.709, 3.511, 21.577], [2.616, 8.761, 23.574], [9.514, 3.61, 18.073], [5.416, 5.273, 23.516], [10.677, 0.034, 19.52], [4.047, 8.766, 22.039], [10.914, 3.554, 19.455], [3.037, 5.262, 18.219], [4.294, 8.7, 19.87], [5.418, 1.772, 23.517], [2.364, 1.538, 16.423], [10.708, 7.013, 21.578], [5.457, 7.018, 21.557], [9.261, 0.075, 18.051], [4.345, 1.784, 19.956], [9.299, 5.269, 22.062], [6.866, 5.195, 19.688], [9.299, 1.769, 22.061], [1.467, 7.014, 23.156], [8.184, 7.021, 21.766], [6.707, 0.021, 23.149], [5.416, 8.77, 23.513], [3.098, 8.591, 18.046], [1.468, 3.513, 23.156], [2.928, 0.013, 21.756], [5.456, 3.516, 21.561], [4.012, 0.032, 18.089], [2.45, 9.296, 16.295], [4.319, 5.268, 19.891], [6.709, 3.52, 23.149], [10.534, 3.217, 15.187], [6.852, 8.829, 19.705], [7.856, 5.271, 23.578], [1.506, 9.046, 19.222], [2.931, 3.516, 21.759], [10.672, 8.769, 23.533], [8.285, 8.662, 18.2], [6.997, 3.687, 17.768], [2.618, 1.762, 23.574], [8.385, 5.376, 16.35], [6.709, 7.021, 23.146], [9.579, 5.375, 19.836], [4.386, 6.953, 17.92], [5.733, 6.972, 19.459], [9.53, 6.828, 15.391], [4.091, 0.347, 14.55], [4.048, 1.766, 22.042], [7.859, 1.772, 23.584], [8.181, 0.022, 21.767], [5.712, 3.525, 19.441], [7.856, 8.772, 23.58], [4.047, 5.268, 22.041], [5.582, -0.091, 19.389], [2.928, 7.016, 21.754], [9.299, 8.772, 22.06], [0.981, 6.804, 15.38], [6.077, 7.714, 14.934], [8.162, 2.194, 16.065], [5.455, 0.019, 21.56], [10.676, 1.763, 23.53], [10.707, 0.009, 21.575], [0.446, 6.997, 19.396], [8.36, 1.973, 18.049], [5.545, 1.299, 14.131], [6.759, 1.618, 19.239], [1.886, 6.922, 17.958], [9.5, 1.701, 14.509], [3.666, 6.94, 14.957], [7.186, 6.95, 18.049], [9.329, 3.651, 11.966], [6.579, 3.601, 15.81], [6.89, 0.114, 14.492], [2.119, 5.55, 13.311], [1.617, 5.219, 19.717], [9.767, 8.182, 13.698], [0.365, 9.07, 12.512], [8.255, 5.329, 18.158], [1.752, 3.56, 17.818], [9.69, 7.066, 17.81], [1.697, 9.692, 13.627], [6.816, 9.214, 15.64], [8.051, 6.082, 11.897], [9.566, 8.702, 19.907], [2.305, 0.074, 15.112], [1.736, 3.159, 15.734], [10.661, 0.537, 15.336], [2.596, 4.835, 15.863]]}, "run_times": ["melt and quench of 2 cells with the learned potential PET-MAD, 64 runs (168 atoms): 2,744 to 5,994 s each on 4 vCPUs (AMD EPYC, Intel Xeon).", "r²SCAN relaxation, 128 runs (168 atoms): 97 to 1,153 s each on 16 vCPUs (AMD EPYC, Intel Xeon).", "HSE06 single point, 4 runs (168 atoms): 422 to 689 s each on 16 vCPUs (AMD EPYC, Intel Xeon)."]}